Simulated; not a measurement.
{"formula": "Cs2NaLuCl6", "space_group": "Fm-3m", "property": "band gap under pressure", "method": {"name": "r²SCAN+rVV10, from cells of slightly less and more volume with the shape and atoms relaxed, at 0 K", "program": "dft", "known_error": "In our tests of r²SCAN on nine mostly stiff crystals without moments, the gap's dE/d ln V was on average 1.0 eV from the measured one and its dE/dP 7 meV per GPa, though a soft crystal's error per GPa can be many times that."}, "notes": ["The remaining notes are on the crystal's structure and ground state.", "The gap of a halide in r²SCAN+rVV10 is typically 25 to 35% too narrow, by our tests."], "caution": "Some of these results are doubtful; see the notes after them.", "structure": {"cell": {"a": 10.55}, "sites": [["Cs", "8c", 0.25, 0.25, 0.25], ["Na", "4a", 0, 0, 0], ["Lu", "4b", 0.5, 0.5, 0.5], ["Cl", "24e", 0.2566, 0, 0]], "relaxed_in": "r²SCAN+rVV10", "starting_structure": "a calculated one from the Materials Project"}, "values": {"gap_slope_with_pressure_meV_per_GPa": -24.9, "gap_slope_with_log_volume_eV": 0.63, "least_direct_gap_slope_with_log_volume_eV": 0.63, "hydrostatic_bulk_modulus_GPa": 25.3}, "ground_state": {"method": "r²SCAN+rVV10", "program": "dft", "energy_above_hull_meV_per_atom": 0, "band_gap_eV": 5.94, "magnetic_order": "none"}, "notes_on_the_results": {"notes": ["With 2% less and more volume (steps of 0.02 in ln V), and the shape and atoms relaxed, the pressure changes by +0.54 and −0.48 GPa, which is a bulk modulus of 25.3 GPa.", "The r²SCAN+rVV10 gap changes by −13 meV when squeezed and by +12 meV when stretched, so dE/d ln V is 0.63 eV and dE/dP is −24.9 meV per GPa.", "The gap stays direct, so the least direct gap has nearly the same slope.", "A slope of under 1 eV in the volume is within the method's error, so even its sign is unsure."]}, "run_times": {"this_property": ["r²SCAN+rVV10 relaxation in a fixed cell, 2 runs (10 atoms, 5×5×5 k-mesh): 6 s (1 step) and 12 s (3 steps) on 16 vCPUs (Intel Xeon).", "r²SCAN+rVV10 relaxation in a fixed cell (10 atoms, 5×5×5 k-mesh, 3 steps): 24 s on 4 vCPUs (Intel Xeon).", "r²SCAN+rVV10 single point with band energies, 3 runs (10 atoms, 3×3×3 k-mesh, bands at 8 k-points): 9 to 10 s each on 4 vCPUs (Intel Xeon), summing to 28 s.", "Together these used 8.3 vCPU-minutes."]}}